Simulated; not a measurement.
{"formula": "MgCdTe2", "space_group": "Pmc2_1", "property": "point defect", "of": {"defect": "Te vacancy", "site": ["Te", "2a", 0, 0.1639, 0.6283]}, "method": {"name": "HSE06 supercell at one k-point, with the atoms held where r²SCAN+rVV10 left them after a search in PBEsol, and corrected for its size", "program": "VASP 6.6.1, with our DFT code for the band gap and the permittivities, and pydefect 0.10.1 for the correction", "known_error": "Seven anion vacancies' levels were 0.5 eV from measured ones on average."}, "notes": ["Charges from +2 to −4 were calculated, in a supercell of 48 atoms whose images lie 10.9 Å apart. There, at one mean-value k-point, away from Γ, VASP relaxed 21 defect structures with PBEsol, and then, with r²SCAN+rVV10, the best at each charge that the defect held. A relaxation stops, often at its first step in the second functional, once it is predicted to gain under 4 meV more in the first or 8 meV in the second, and that gain is counted. One that runs out of steps may have up to 50 meV left. The size correction (after Kumagai and Oba) uses a static permittivity of 8.3 to 8.8 by axis. Of two sites it is on the one that is lowest at a charge of +2, by 0.07 eV in PBEsol. Its other charges were started only there, and on another site its levels may differ.", "Only the nearest neighbours are listed, so longer bonds may be left out.", "The remaining notes are on the crystal's structure and ground state.", "The gap in r²SCAN+rVV10 is typically 20 to 30% too narrow, by our tests.", "With spin–orbit coupling a gap in r²SCAN+rVV10 is usually too narrow, so it needn't be nearer the real one than the gap without."], "caution": "Some of these results are doubtful; see the notes after them.", "structure": {"cell": {"a": 4.588, "b": 7.908, "c": 7.498}, "sites": [["Mg", "2a", 0, 0.1665, 0], ["Cd", "2b", 0.5, 0.3332, 0.4986], ["Te", "2a", 0, 0.1639, 0.6283], ["Te", "2b", 0.5, 0.3293, 0.1211]], "relaxed_in": "r²SCAN+rVV10", "starting_structure": "a calculated one from the Alexandria database"}, "values": {"host_band_gap_eV": 2.42, "stable_charges": [2, 0, -2], "further_charges_may_be_stable": true, "transition_levels": [{"charges": "+2/0", "above_valence_band_eV": 1.26, "below_conduction_band_eV": 1.16}, {"charges": "0/-2", "above_valence_band_eV": 2.23, "below_conduction_band_eV": 0.18}]}, "ground_state": {"method": "r²SCAN+rVV10", "program": "our DFT code", "energy_above_hull_meV_per_atom": 4, "magnetic_order": "none"}, "notes_on_the_results": {"notes": ["VASP then ran HSE06 on five of the defect's structures and on the perfect cell, with the atoms held. Those are the states that were stable in r²SCAN or might become so, and the hybrid hasn't tested any other charge. The valence-band top is the perfect cell's highest level, moved by r²SCAN's step from its k-point to the true top, and the gap of 2.4 eV is HSE06's by our DFT code. These values leave out spin–orbit coupling, which narrows the ground state's gap by 0.25 eV.", "As the Fermi level rises through the gap, the defect's charge goes from +2 to 0, then −2. (+2/0) lies 1.26 eV above the valence-band top and 1.16 eV below the conduction-band bottom. It takes more than one electron at once (negative U), and there the charge +1 lies 0.37 eV higher. (0/−2) lies 2.23 eV above the valence-band top and 0.18 eV below the conduction-band bottom. It takes more than one electron at once, but there the charge −1 lies 0.05 eV higher, so near that a negative U isn't shown.", "Counting from the valence-band top, the study from r²SCAN+rVV10's energies, in the same gap, has (+2/0) at 1.06 eV; (0/−2) at 2.13 eV.", "At a charge of +2, its 2 nearest Mg (at first 2.79 Å away) move by 0.7 to 0.9 Å outwards, and its 2 nearest Cd (at first 2.83 Å away) move about 0.7 Å outwards. At a charge of 0, its 2 nearest Mg (at first 2.79 Å away) move by 0.3 to 0.6 Å outwards, and its 2 nearest Cd (at first 2.83 Å away) move about 0.8 Å inwards. At a charge of −2, one Cd atom nearby moves 1.5 Å towards the site, and then has 1 Mg at 2.84 Å, 2 Te at 3.04 to 3.11 Å and 1 Cd at 3.44 Å, while one other Cd atom moves 1.2 Å towards the site.", "That near the conduction-band bottom, and at so high a charge, (0/−2) may not lie in the gap at all, given the error of the correction for the cell's size.", "HSE06 often makes so wide a gap too narrow, by a few tenths of an eV or, in the widest, by over 2 eV, so levels may lie further from one edge or both than is given, and one just inside the true gap may be missed.", "Another form of this crystal is 1 meV per atom lower, so this one may be unstable to a distortion that this supercell can't hold."]}, "run_times": {"this_property": ["Our DFT code, r²SCAN single point, 2 runs (8 atoms): 8 s (45 k-points) and 16 s (144 k-points) on 4 vCPUs (AMD EPYC).", "Our DFT code, r²SCAN single point with band energies, 3 runs (8 atoms): from 9 s (45 k-points, bands at 4 k-points) to 16 s (45 k-points, bands at 48 k-points) on 4 vCPUs (AMD EPYC), summing to 37 s.", "Our DFT code, HSE06 single point with band energies (8 atoms, 45 k-points, bands at 2 k-points): 67 s on 16 vCPUs (AMD EPYC).", "Our DFT code, r²SCAN DFPT Γ-point phonons, permittivity and Born charges with their ground state (8 atoms, 54 k-points, 128-point k-mesh for the density and further k-points of its own for the field's response): 78 s on 16 vCPUs (AMD EPYC).", "pydefect, finite-size charge corrections, 27 runs: 1 to 3 s each on 4 vCPUs, summing to 57 s.", "Its runs, timed or not, include those on the perfect crystal, and the semilocal search for the defect's structures."]}}